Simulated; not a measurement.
{"formula": "LaBi3O4Br4", "space_group": "Amm2", "property": "refractive index and optical absorption", "method": {"name": "r²SCAN with spin–orbit coupling, by independent particles, with the shift that would give HSE06's gap without the coupling, and without excitons, local fields or phonons", "program": "dft", "known_error": "In our tests it missed 15 measured gaps of compounds of Tl, Pb or Bi by 0.4 eV on average, mostly too low, and eight refractive indices were 4% too high."}, "notes": ["Each transition is smeared by 0.1 eV, which limits how well an onset is placed.", "Local fields would lower the index and the absorption most for light polarised perpendicular to its layers. In our tests on four layered semiconductors, that index less the one within the layers was 0.2 to 0.6 too high, so a large birefringence may be half the real one, and a small one many times too small or of the wrong sign. r²SCAN misplaces the f levels of La, so the transitions from or to them are unreliable.", "The remaining notes are on the crystal's structure and ground state.", "Without spin–orbit coupling, a wide gap in r²SCAN+rVV10 of an oxide of Bi is typically within about 10% of the measured edge of absorption.", "With spin–orbit coupling a gap in r²SCAN+rVV10 is usually too narrow, so it needn't be nearer the real one than the gap without."], "caution": "The crystal's structure or ground state is in some doubt; see the notes after the results.", "values": {"refractive_index_at_long_wavelengths": 2.4, "electronic_permittivity": 5.78, "refractive_index_at_589_nm": 2.54, "refractive_index_at_589_nm_by_polarisation": {"along a": 2.62, "along b": 2.61, "along c": 2.39}, "birefringence_at_long_wavelengths": 0.192, "birefringence_at_589_nm": 0.229, "abbe_number": 12, "onset_of_direct_absorption_at_1_per_μm_eV": 3.04, "onset_above_band_gap_eV": 0.32, "onset_of_direct_absorption_at_10_per_μm_eV": 3.63, "direct_absorption_at_589_nm_per_μm": 0, "efficiency_of_an_ideal_solar_cell_0.5_μm_thick_by_direct_absorption_percent": 4.4}, "structure": {"cell": {"a": 3.976, "b": 7.924, "c": 16.033}, "sites": [["La", "2a", 0, 0, 0], ["Bi", "2a", 0, 0, 0.4872], ["Bi", "4e", 0.5, 0.2468, 0.839], ["O", "2b", 0.5, 0, 0.4149], ["O", "2b", 0.5, 0, 0.9149], ["O", "4d", 0, 0.2422, 0.4141], ["Br", "2a", 0, 0, 0.2403], ["Br", "2a", 0, 0, 0.7426], ["Br", "4e", 0.5, 0.2469, 0.0888]], "relaxed_in": "r²SCAN+rVV10", "starting_structure": "a calculated one, made by putting other elements into a structure from the Materials Project or the Crystallography Open Database and relaxing it with the learned potential PET-OMat"}, "ground_state": {"method": "r²SCAN+rVV10", "program": "dft", "energy_above_hull_meV_per_atom": 4, "magnetic_order": "none"}, "notes_on_the_results": {"notes": ["Every transition is moved up by 0.50 eV, which without the coupling would make the least direct gap 3.26 eV, as in HSE06. The coupling narrows r²SCAN's least direct gap by 0.44 eV, to 2.32 eV, which the shift makes 2.82 eV. It narrows r²SCAN's band gap by 0.44 eV, and the same change turns the 3.15 eV in HSE06 into 2.72 eV.", "The polarisations' onsets lie close together: their spread, from where one reaches 1 per μm to where all do, is 0.03 eV.", "Up to 10 eV, the mean ε₂, smoothed by 0.1 eV, has a peak of 7.2 at 6.7 eV.", "Sunlight (AM1.5G) offers 3.8 mA/cm² above the band gap of 2.72 eV, of which a film 500 nm thick on a mirror, with no reflection at its front, absorbs 2.0 by direct transitions. With only the radiative loss of a perfect absorber with that gap, a film's efficiency would be 4.4%.", "Without the coupling, by the same functional and shift, absorption would reach 1 per μm at 3.60 eV, which is 0.45 eV above its band gap of 3.15 eV; the spread between polarisations would be 0.23 eV; the index at 589 nm would be 2.44; the Abbe number would be 18.3; a film's efficiency would be 1.1%.", "The remaining notes are on the crystal's structure and ground state.", "The crystal's relaxation moved far from the starting structure."]}, "run_times": {"this_property": ["r²SCAN single point, 2 runs (12 atoms): 11 s (32 k-points) and 24 s (168 k-points) on 4 vCPUs (Intel Xeon).", "r²SCAN single point with band energies, 2 runs (12 atoms, 32 k-points): 23 s (bands at 15 k-points) and 46 s (bands at 63 k-points) on 4 vCPUs (Intel Xeon).", "HSE06 single point with band energies (12 atoms, 32 k-points, bands at 1 k-point): 23 s on 16 vCPUs (AMD EPYC).", "r²SCAN+SOC single point with band energies (12 atoms, 32 k-points, with a search for the band edges over many further k-points): 32 s on 16 vCPUs (Intel Xeon).", "r²SCAN+SOC single point with independent-particle optics (12 atoms, 96 k-points, 2,592-point k-mesh for the optics, 230 bands): 8.7 min on 16 vCPUs (Intel Xeon).", "r²SCAN single point with independent-particle optics (12 atoms, 96 k-points, 2,592-point k-mesh for the optics, 115 bands): 3.9 min on 16 vCPUs (Intel Xeon).", "r²SCAN single point with independent-particle optics (12 atoms, 64 k-points, 115 bands, k·p interpolation between the k-points): 81 s on 4 vCPUs (Intel Xeon).", "Together these used 3.8 vCPU-hours."]}}